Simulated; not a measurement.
{"formula": "Cs2AgBiBr6", "space_group": "Fm-3m", "property": "electronic permittivity and Born charges", "method": {"name": "HSE06 perturbation theory, with the ions held, on the structure from r²SCAN+rVV10", "program": "dft", "known_error": "In our tests of HSE06 on 19 crystals without moments, the electronic permittivity was typically 2% from the measured one, and at worst 35% too low."}, "notes": ["The indices and the reflectance, at normal incidence, hold well below the gap and above the vibrations, and the polarisability is by Clausius and Mossotti's relation.", "Tensors have x along a and y in the plane of a and b, and a Born tensor is that of the atom at its site's listed position, with a row for each direction of the field.", "The structure's stability wasn't tested in HSE06.", "The values leave out spin–orbit coupling.", "The remaining notes are on the crystal's structure and ground state.", "r²SCAN+rVV10 puts Cu's and Ag's filled d levels too high, so such a compound's gap is typically 1 to 2 eV too narrow, and can close.", "With spin–orbit coupling a gap in r²SCAN+rVV10 is usually too narrow, so it needn't be nearer the real one than the gap without."], "structure": {"cell": {"a": 11.236}, "sites": [["Cs", "8c", 0.25, 0.25, 0.25], ["Ag", "4a", 0, 0, 0], ["Bi", "4b", 0.5, 0.5, 0.5], ["Br", "24e", 0.2472, 0, 0]], "relaxed_in": "r²SCAN+rVV10", "starting_structure": "a calculated one from the Materials Project"}, "values": {"electronic_permittivity": 4.36, "refractive_index": 2.09, "principal_refractive_indices": [2.089, 2.089, 2.089], "birefringence": 0.0, "reflectance_below_the_gap": 0.124, "electronic_polarisability_Å3_per_formula_unit": 44.7, "electronic_permittivity_tensor": [[4.36, 0, 0], [0, 4.36, 0], [0, 0, 4.36]], "born_charges_e": [{"site": "Cs", "mean": 1.34}, {"site": "Ag", "mean": 1.82}, {"site": "Bi", "mean": 4.79}, {"site": "Br", "mean": -1.55, "tensor": [[-3.15, 0, 0], [0, -0.75, 0], [0, 0, -0.75]]}]}, "ground_state": {"method": "r²SCAN+rVV10", "program": "dft", "energy_above_hull_meV_per_atom": 0, "magnetic_order": "none"}, "run_times": {"this_property": ["HSE06 single point (10 atoms, 16 k-points): 7 s on 16 vCPUs (AMD EPYC).", "HSE06 DFPT permittivity and Born charges with their ground state (10 atoms, 16 k-points, 16-point k-mesh for the field's response in a reduced basis, 600-point k-mesh for the sum of the electric susceptibility, 2×2×2 k-mesh for the exact exchange in that response): 10 min on 32 vCPUs (Intel Xeon).", "Together these used 5.4 vCPU-hours."]}}